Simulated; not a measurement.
{"film": "amorphous Ga₂O₃", "defect": "an oxygen vacancy", "method": "Plane-wave PAW DFT in VASP 6.6.1, with the potentials In_d, Ga_d_GW, Zn, O and H, at 450 eV, in a periodic amorphous cell of about 72 metal atoms, made self-consistent at the one k-point (¼, ¼, ¼). Each run begins with a rough one in PBEsol, which in a charged cell gives a BRMIX warning, as it starts from neutral atoms. Every run is a single point at a structure that r²SCAN relaxed in our DFT code, in a cell that a learned potential had quenched. A defect's structure is a minimum from a search about one site. It needn't be the lowest there, nor its charge the stable one. The cell has one defect for about 100 O, and a uniform background cancels any charge. Its O are matched to the perfect film's by the least movement, which also names any vacant site, and a distance from the defect is from the nearest of that site and its H. The O K edge is the absorption of X-rays by one O's 1s electron, in the dipole approximation, as the mean of three polarisations. The cell is made self-consistent, without spin, with a whole 1s electron or half of one taken from that O and from the cell, in the meta-GGA r²SCAN or LAK. With that density held, the empty levels are found at four special k-points. A line's energy is its level, plus the cost in total energy of the whole hole in the same functional, plus one constant for each method, which puts crystalline ZnO's highest peak at 537.6 eV, the median of seven published spectra, which span 1.1 eV. Lines are Gaussians, 1 eV wide at half height, and there are no vibrations or excitations of a second electron. Everything is for 528 to 548 eV. The edge is where the cross-section first reaches 0.25 Mb, the mean energy is weighted by it, and a peak is a maximum that stands out by 3% of the highest. An initial-state shift is the depth of r²SCAN's 1s level with no hole, less the mean in the perfect cell. For that, the levels of the half of the atoms that lie furthest from the defect are aligned with the perfect cell's. The O is the hydroxyl's, or at a vacancy the one within 4 Å whose level the vacancy changes most, up or down. It's compared with the O at the same site of the perfect film. A film's spectrum would be the mean over all its O. The initial-state shifts aren't corrected for the charged defect's periodic images or background. In, Ga and Zn count as bonded to O within 2.65, 2.35 and 2.5 Å, and to H within 2.45, 2.2 and 2.25, and H to O within 1.3.", "film's_making": "The film is modelled by 8 cubic, periodic and stoichiometric cells of 180 atoms, with no surface and no hydrogen of their own. A learned potential cooled each from a melt, at 10 K/ps from 1,900 to 700 K, at no pressure. r²SCAN relaxed the cells to zero pressure, though a cube keeps a shear stress of about 1 GPa, and aged them: it put a vacancy (neutral, and +2) or a proton at each O, or a hydride beside each metal atom, relaxed, undid that and relaxed again, and kept any form that was over 0.04 eV lower with no O–O or metal–metal bond. A wider search can still find lower ones. A sputtered or ALD film isn't made so, and its structure may differ.", "known_errors": "At three sites in r²SCAN with a whole hole, a 3×3×3 mesh in place of the four k-points changed the cross-section by 1% on average, and moved the edge and peaks by at most 0.1 eV, though a faint peak can come or go. No larger cell was tried, and no second code has repeated a spectrum.", "lab_check": "Six measured peaks of crystalline β-Ga₂O₃, In₂O₃ and Mg(OH)₂ were compared with our nearest ones. On the scale that we had fixed beforehand, from the highest peaks of ZnO and MgO, r²SCAN's with a whole hole were 1.0 eV off on average, or 30% of the peaks' spacing, which misses our bar of 15%. That matched different peaks of MgO, so after seeing the spectra we set the scale here on ZnO alone. On it the miss is 0.5 eV (15%) with a whole hole in either functional, which is no fresh test. Half a hole does as well on the oxides, but gives no separate first peak in the hydroxide. The heights weren't checked, and we found no measured spectrum of a film like these or of a defect.", "series": "O K edges: oxygen vacancies in amorphous Ga₂O₃", "cell": {"name": "cell 2, site 148", "atoms_with_no_defect": "Ga72 O108", "side_Å": 12.88, "film's_density_g/cm³": 5.26}, "charge": "+2", "metals_about_the_vacant_site_in_the_perfect_film": "Ga3", "atoms_within_4_Å_of_the_defect_or_described_below,_by_their_numbers_in_this_cell,_xyz_in_Å": "the vacant site: 0.00 0.00 0.00; Ga 20: 1.87 0.15 -1.26; Ga 19: -0.31 2.40 0.10; O 150: 1.41 1.91 -0.72; O 105: -1.96 1.46 0.44; O 157: 1.42 -1.80 -1.20; Ga 39: -0.35 -0.98 2.50; O 148: 1.24 -1.53 2.01; O 73: -0.71 0.78 2.68; O 93: 0.74 0.11 -2.80; O 143: -0.94 2.15 -1.83; O 131: -2.04 -1.32 1.81; Ga 14: 0.09 -1.74 -2.49; O 109: 3.29 -0.13 -0.13; Ga 58: -2.81 0.47 1.76; Ga 35: -2.71 1.88 -1.19; Ga 24: 3.02 -0.54 1.69; O 124: 0.28 3.08 1.69; O 95: 2.21 1.04 2.55; O 144: -1.69 -2.12 -2.32; Ga 0: 0.76 2.04 3.11; Ga 2: -2.41 -2.95 -0.80; O 113: -1.18 -3.71 0.32; Ga 23: 0.00 1.93 -3.46", "O": "atom 150", "is": "the most changed O within 4 Å", "neighbours_(and_how_many_O_each_metal_has)": "Ga at 1.90 Å (4 O), Ga at 1.91 Å (4 O), Ga at 1.96 Å (5 O)", "from_the_defect_Å": 2.48, "in_the_perfect_film": "Ga at 1.83 Å (4 O), Ga at 1.90 Å (5 O), Ga at 1.99 Å (5 O)", "moved_from_there_Å": 0.15, "initial-state_shift_in_r²SCAN_eV": 0.64, "of_which_the_change_from_the_perfect_film_eV": 0.94, "absorption_in_the_perfect_film": {"cross-section_in_Mb_at_every_0.5_eV_from_528_eV": {"r²SCAN, whole hole": "0.00 0.00 0.00 0.00 0.00 0.00 0.00 0.03 0.08 0.19 0.44 0.77 0.98 1.02 0.87 0.76 0.70 0.53 0.47 0.55 0.58 0.67 0.88 1.17 1.30 1.19 1.00 0.83 0.67 0.51 0.38 0.30 0.26 0.25 0.26 0.27 0.27 0.26 0.25 0.24 0.26", "r²SCAN, half a hole": "0.00 0.00 0.00 0.00 0.00 0.00 0.01 0.05 0.10 0.20 0.35 0.53 0.77 0.97 0.98 0.90 0.70 0.51 0.52 0.54 0.55 0.61 0.78 1.09 1.47 1.55 1.36 1.29 1.16 0.88 0.60 0.42 0.33 0.31 0.33 0.36 0.35 0.31 0.28 0.29 0.32", "LAK, whole hole": "0.00 0.00 0.00 0.00 0.00 0.00 0.01 0.03 0.09 0.22 0.47 0.77 0.96 0.98 0.83 0.74 0.67 0.50 0.47 0.56 0.56 0.63 0.82 1.07 1.23 1.16 0.96 0.80 0.68 0.51 0.37 0.30 0.26 0.26 0.27 0.27 0.26 0.25 0.23 0.23 0.25"}, "peaks_in_eV_(and_Mb)": {"r²SCAN, whole hole": "534.3 (1.03), 540.0 (1.30)", "r²SCAN, half a hole": "534.7 (0.99), 540.3 (1.57), 545.6 (0.36)", "LAK, whole hole": "534.3 (0.99), 540.1 (1.23)"}, "edge_eV": {"r²SCAN, whole hole": 532.65, "r²SCAN, half a hole": 532.69, "LAK, whole hole": 532.57}, "mean_energy_eV": {"r²SCAN, whole hole": 538.94, "r²SCAN, half a hole": 539.51, "LAK, whole hole": 538.92}}, "absorption_with_the_defect": {"cross-section_in_Mb_at_every_0.5_eV_from_528_eV": {"r²SCAN, whole hole": "0.00 0.00 0.00 0.00 0.00 0.00 0.01 0.06 0.12 0.21 0.74 1.44 1.41 1.00 0.87 0.83 0.69 0.54 0.46 0.46 0.53 0.56 0.61 0.69 0.73 0.74 0.72 0.67 0.59 0.49 0.42 0.39 0.37 0.34 0.31 0.31 0.33 0.35 0.40 0.41 0.41", "r²SCAN, half a hole": "0.00 0.00 0.00 0.00 0.00 0.00 0.01 0.06 0.13 0.23 0.49 0.98 1.18 1.07 1.11 1.17 1.02 0.74 0.58 0.59 0.61 0.64 0.71 0.77 0.81 0.85 0.88 0.87 0.80 0.67 0.58 0.53 0.46 0.39 0.37 0.37 0.39 0.44 0.46 0.47 0.47", "LAK, whole hole": "0.00 0.00 0.00 0.00 0.00 0.00 0.02 0.09 0.13 0.33 0.99 1.35 1.11 0.91 0.87 0.79 0.65 0.54 0.47 0.47 0.54 0.55 0.59 0.66 0.69 0.70 0.68 0.62 0.55 0.48 0.41 0.37 0.38 0.36 0.32 0.32 0.33 0.35 0.40 0.40 0.38"}, "peaks_in_eV_(and_Mb)": {"r²SCAN, whole hole": "533.7 (1.53), 540.3 (0.75)", "r²SCAN, half a hole": "533.9 (1.18), 535.4 (1.18), 541.2 (0.88)", "LAK, whole hole": "533.5 (1.35), 540.3 (0.70)"}, "edge_eV": {"r²SCAN, whole hole": 532.56, "r²SCAN, half a hole": 532.55, "LAK, whole hole": 532.4}, "mean_energy_eV": {"r²SCAN, whole hole": 538.71, "r²SCAN, half a hole": 539.11, "LAK, whole hole": 538.67}}, "change_from_the_perfect_film_eV": {"edge": {"r²SCAN, whole hole": -0.09, "r²SCAN, half a hole": -0.14, "LAK, whole hole": -0.17}, "mean energy": {"r²SCAN, whole hole": -0.23, "r²SCAN, half a hole": -0.39, "LAK, whole hole": -0.24}}, "run_times": ["r²SCAN ground state, with core levels and field gradients, in VASP, 2 runs (179 to 180 atoms): 594 to 721 s each on 16 vCPUs (AMD EPYC, Intel Xeon).", "r²SCAN single point with a core hole, and its absorption at that density, in VASP, 2 runs (179 to 180 atoms): 1,476 to 2,258 s each on 16 vCPUs (AMD EPYC, Intel Xeon).", "r²SCAN single point with half a core hole, and its absorption at that density, in VASP, 2 runs (179 to 180 atoms): 1,656 to 3,772 s each on 16 vCPUs (AMD EPYC, Intel Xeon).", "LAK single point with a core hole, and its absorption at that density, in VASP, 2 runs (179 to 180 atoms): 1,719 to 1,951 s each on 16 vCPUs (AMD EPYC, Intel Xeon).", "LAK ground state, with core levels and field gradients, in VASP, 2 runs (179 to 180 atoms): 698 to 1,126 s each on 16 vCPUs (AMD EPYC, Intel Xeon)."]}